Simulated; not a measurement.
{"formula": "ErAgS2", "space_group": "I4_1md", "property": "refractive index and optical absorption", "method": {"name": "r²SCAN by independent particles, moved to HSE06's gap, without excitons, local fields, phonons or spin–orbit coupling", "program": "our DFT code"}, "notes": ["The 4f electrons of Er are held in the core, so every transition from or to them is missing, and the real crystal can absorb light below these onsets.", "The onsets share the error of HSE06's gap. In our tests on 80 compounds of Cu or Ag, HSE06 missed the measured gap by 0.35 eV on average, and was usually too narrow.", "The remaining notes are on the crystal's structure and ground state.", "A real form can lie above another if it is made at high pressure or temperature. DFT can also misrank two forms, as r²SCAN puts rutile above anatase, and hcp Co above bcc.", "Er is calculated as trivalent, with its 4f electrons held in the core, so their moment and levels are left out. Its PAW file is pslibrary's, regenerated with an added f projector that was set by agreement with VASP.", "r²SCAN puts Cu's and Ag's filled d levels too high, so such a compound's gap is typically 0.6 to 1.1 eV too narrow, and can close."], "caution": "Some of these results are doubtful; see the notes after them.", "values": {"refractive_index_at_long_wavelengths": 2.56, "electronic_permittivity": 6.54, "refractive_index_at_589_nm": 2.72, "refractive_index_at_589_nm_by_polarisation": {"across c": 2.76, "along c": 2.65}, "birefringence_at_long_wavelengths": 0.091, "birefringence_at_589_nm": 0.117, "abbe_number": null, "onset_of_direct_absorption_at_1_per_μm_eV": 3.25, "onset_above_band_gap_eV": 1.36, "onset_of_direct_absorption_at_10_per_μm_eV": 3.65, "direct_absorption_at_589_nm_per_μm": 0, "efficiency_of_an_ideal_solar_cell_0.5_μm_thick_by_direct_absorption_percent": 1.3}, "structure": {"cell": {"a": 5.374, "c": 11.9}, "sites": [["Ag", "4a", 0, 0, 0], ["Er", "4a", 0, 0, 0.462], ["S", "4a", 0, 0, 0.2318], ["S", "4a", 0, 0, 0.6878]], "relaxed_in": "r²SCAN", "starting_structure": "a calculated one from the Materials Project"}, "ground_state": {"method": "r²SCAN", "program": "our DFT code", "energy_above_hull_meV_per_atom": 18, "magnetic_order_without_4f_moments": "none"}, "notes_on_the_results": {"notes": ["Every transition is moved up by 0.59 eV, which makes the least direct gap 3.16 eV, as in HSE06. The band gap in HSE06 is 1.89 eV, and without phonons nothing is absorbed between the two.", "The transition across r²SCAN's least direct gap, at Γ, is allowed: its Kane energy 2|p|²/m is 2.97 eV, as a mean over polarisations (0.00 across c and 8.9 along c).", "Some polarisation reaches 1 per μm at 3.17 eV, and at 3.54 eV all of them do, a spread of 0.37 eV. By axis, it is first reached at 3.54 eV across c and 3.17 eV along c.", "Up to 10 eV, the mean ε₂, smoothed, has peaks of 11 at 4.5 eV and 9.3 at 6.4 eV.", "The mean index rises by 0.1467 from 656 to 486 nm, for an Abbe number of 11.8, which doesn't count, since with phonons the crystal would absorb some of that light across its indirect gap.", "Sunlight (AM1.5G) offers 17.3 mA/cm² above the band gap of 1.89 eV, of which a film 500 nm thick on a mirror, with no reflection at its front, absorbs 0.9 by direct transitions. With only the radiative loss of a perfect absorber with that gap, a film's efficiency would be 1.3%. With so indirect a gap a real film also absorbs with a phonon's help, as silicon does, and could be far more efficient.", "The remaining notes are on the crystal's structure and ground state.", "The crystal lies 18 meV per atom above another structure of this formula, one built by analogy in space group Pnma."], "on_the_method": {"known_error": "We have no test with 4f electrons held in the core, and in our tests on 54 other crystals with direct gaps over 1.2 eV, it missed the refractive index measured below the gap by 3% on average."}}, "run_times": {"this_property": ["Our DFT code, HSE06 single point with band energies (8 atoms, 75 k-points, bands at 3 k-points): 61 s on 16 vCPUs (AMD EPYC).", "Our DFT code, r²SCAN single point with independent-particle optics, 2 runs (8 atoms, 147 k-points): 12 s (1 k-point for the optics, 26 empty bands) and 88 s (43 empty bands) on 4 vCPUs (AMD EPYC).", "Together these used 23 vCPU-minutes."]}}